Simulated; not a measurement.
{"formula": "Mn4Ta2O9", "space_group": "Cc", "property": "electric field gradients and quadrupole couplings", "method": {"name": "r²SCAN+U (U = 1.7 eV on Mn)", "program": "dft", "known_error": "In our tests on 74 crystals, none a known magnet or with a U, 83 quadrupole couplings lay typically 10% from the measured ones, but small ones can be far off, and in four salts with nearly degenerate d orbitals Fe's Mössbauer splittings were mostly 1.6 to 3 times too large."}, "notes": ["The gradients are for atoms at rest. Vzz is the tensor's principal value of largest size. A coupling is the size of eQVzz/h, for the isotope's tabulated quadrupole moment Q (Stone, IAEA, INDC(NDS)-0833, 2021). A site's number counts its element's sites in the structure's order.", "Spin–orbit coupling is left out, which can move the gradients at and beside Ta. In our tests it moved some heavy elements' by next to nothing, and Bi's in Bi₂Se₃ by over half.", "The gradients are those of the magnetic state, whose order, uneven filling of the orbitals or slight distortion can give a site a gradient or an asymmetry that the structure's symmetry forbids. Where it makes a site's atoms differ, the largest is given. An NQR line leaves out the hyperfine field of that order, which would split it.", "The remaining notes are on the crystal's structure and ground state.", "In our tests on oxides of divalent Mn or Ni, the gap in r²SCAN with a U was mostly too narrow, by up to 1.8 eV.", "r²SCAN+U can choose the wrong magnetic order, or give one to a crystal that really has none."], "caution": "Some of these results are doubtful; see the notes after them.", "values": {"sites": {"Mn1": {"Vzz_1e21_V_per_m2": 2.33, "asymmetry": 0.35, "Vzz_axis": "at 61° to its shortest bond (to O)", "isotope": "55Mn", "quadrupole_coupling_size_MHz": 18.6, "highest_NQR_line_MHz": 5.44}, "Mn2": {"Vzz_1e21_V_per_m2": 4.72, "asymmetry": 0.6, "Vzz_axis": "at 88° to its shortest bond (to O)", "isotope": "55Mn", "quadrupole_coupling_size_MHz": 37.6, "highest_NQR_line_MHz": 10.6}, "Mn3": {"Vzz_1e21_V_per_m2": 4.65, "asymmetry": 0.38, "Vzz_axis": "at 76° to its shortest bond (to O)", "isotope": "55Mn", "quadrupole_coupling_size_MHz": 37.1, "highest_NQR_line_MHz": 10.8}, "Mn4": {"Vzz_1e21_V_per_m2": 2.37, "asymmetry": 0.05, "Vzz_axis": "at 64° to its shortest bond (to O)", "isotope": "55Mn", "quadrupole_coupling_size_MHz": 18.9, "highest_NQR_line_MHz": 5.67}, "Ta1": {"Vzz_1e21_V_per_m2": 16.5, "asymmetry": 0.24, "isotope": "181Ta", "quadrupole_coupling_size_MHz": 1261, "highest_NQR_line_MHz": 269}, "Ta2": {"Vzz_1e21_V_per_m2": 16.0, "asymmetry": 0.71, "isotope": "181Ta", "quadrupole_coupling_size_MHz": 1224, "highest_NQR_line_MHz": 248}, "O1": {"Vzz_1e21_V_per_m2": -2.29, "asymmetry": 0.35, "isotope": "17O", "quadrupole_coupling_size_MHz": 1.42, "highest_NQR_line_MHz": 0.415}, "O2": {"Vzz_1e21_V_per_m2": -2.09, "asymmetry": 0.38, "isotope": "17O", "quadrupole_coupling_size_MHz": 1.3, "highest_NQR_line_MHz": 0.379}, "O3": {"Vzz_1e21_V_per_m2": -2.56, "asymmetry": 0.18, "isotope": "17O", "quadrupole_coupling_size_MHz": 1.59, "highest_NQR_line_MHz": 0.472}, "O4": {"Vzz_1e21_V_per_m2": -2.24, "asymmetry": 0.33, "isotope": "17O", "quadrupole_coupling_size_MHz": 1.39, "highest_NQR_line_MHz": 0.408}, "O5": {"Vzz_1e21_V_per_m2": -2.48, "asymmetry": 0.69, "isotope": "17O", "quadrupole_coupling_size_MHz": 1.54, "highest_NQR_line_MHz": 0.428}, "O6": {"Vzz_1e21_V_per_m2": 1.36, "asymmetry": 0.92, "isotope": "17O", "quadrupole_coupling_size_MHz": 0.843, "highest_NQR_line_MHz": 0.226}, "O7": {"Vzz_1e21_V_per_m2": 1.56, "asymmetry": 0.87, "isotope": "17O", "quadrupole_coupling_size_MHz": 0.967, "highest_NQR_line_MHz": 0.261}, "O8": {"Vzz_1e21_V_per_m2": -1.31, "asymmetry": 0.84, "isotope": "17O", "quadrupole_coupling_size_MHz": 0.809, "highest_NQR_line_MHz": 0.22}, "O9": {"Vzz_1e21_V_per_m2": -2.39, "asymmetry": 0.68, "isotope": "17O", "quadrupole_coupling_size_MHz": 1.48, "highest_NQR_line_MHz": 0.412}}}, "structure": {"cell": {"a": 9.92, "b": 5.327, "c": 13.251, "beta": 92.79}, "sites": [["Mn", "4a", 0, -0.0058, 0], ["Mn", "4a", 0.0289, 0.0125, 0.2393], ["Mn", "4a", 0.2041, 0.4998, 0.5748], ["Mn", "4a", 0.372, 0.0146, 0.4094], ["Ta", "4a", 0.1578, 0.4838, 0.8413], ["Ta", "4a", 0.3209, 0.0086, 0.1664], ["O", "4a", 0.0317, 0.2047, 0.8692], ["O", "4a", 0.0776, 0.3527, 0.4581], ["O", "4a", 0.1455, 0.1301, 0.1074], ["O", "4a", 0.204, 0.3015, 0.716], ["O", "4a", 0.2377, 0.1903, 0.2981], ["O", "4a", 0.3024, 0.3596, 0.9237], ["O", "4a", 0.3579, 0.1878, 0.5515], ["O", "4a", 0.4056, 0.3137, 0.1335], ["O", "4a", 0.4686, 0.1135, 0.7604]], "relaxed_in": "r²SCAN+U (U = 1.7 eV on Mn)", "starting_structure": "a calculated one from the Materials Project"}, "ground_state": {"method": "r²SCAN+U", "program": "dft", "energy_above_hull_meV_per_atom": 15, "magnetic_order": "antiferromagnetic"}, "notes_on_the_results": {"notes": ["By Löwdin's projections, Mn2's d orbitals hold 5.24 electrons, and dxy + dx²−y² − (dxz + dyz)/2 − dz² is +0.03, with z along the axis of Vzz; Mn3's d orbitals hold 5.24 electrons, and dxy + dx²−y² − (dxz + dyz)/2 − dz² is +0.03, with z along the axis of Vzz; Mn4's d orbitals hold 5.23 electrons, and dxy + dx²−y² − (dxz + dyz)/2 − dz² is +0.01, with z along the axis of Vzz. These counts move charge from anions to cations, so they compare only between sites with like neighbours, and to about 0.03 electron. A positive imbalance makes Vzz more positive, but uneven p orbitals, which aren't counted, often outweigh it.", "Where the asymmetry is near 1, Vzz's sign and axis say little.", "The remaining notes are on the crystal's structure and ground state.", "The crystal lies 15 meV per atom above another structure of this formula, one from the Materials Project in space group P-3c1."]}, "run_times": {"this_property": ["r²SCAN+U single point with electric field gradients (30 atoms, 120 k-points, spin-polarised): 2.3 min on 16 vCPUs (AMD EPYC).", "r²SCAN+U single point (30 atoms, 120 k-points, spin-polarised): 2.6 min on 16 vCPUs (AMD EPYC).", "Together these used 78 vCPU-minutes."]}}